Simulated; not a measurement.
{"formula": "WNi4Pt5", "space_group": "P4/mmm", "property": "altermagnetism and spin splitting", "method": {"name": "r²SCAN", "program": "dft", "known_error": "Its classing of a given order agreed with a second analysis for all 137 antiferromagnets in our tests, so it is as sure as the calculated order and structure."}, "notes": ["These values belong to the calculated collinear order, which may well not be the real one, and another order would have others.", "The values leave out spin–orbit coupling.", "The remaining notes are on the crystal's structure and ground state.", "r²SCAN can give a metal moments that are too large, or that the real one lacks, and can choose the wrong order."], "caution": "The crystal's structure or ground state is in some doubt; see the notes after the results.", "values": {"is_altermagnet": false, "largest_spin_moment_within_a_sphere_μB": 0.98}, "structure": {"cell": {"a": 2.727, "c": 18.241}, "sites": [["W", "1a", 0, 0, 0], ["Ni", "2g", 0, 0, 0.2101], ["Ni", "2g", 0, 0, 0.4026], ["Pt", "1d", 0.5, 0.5, 0.5], ["Pt", "2h", 0.5, 0.5, 0.1076], ["Pt", "2h", 0.5, 0.5, 0.306]], "relaxed_in": "r²SCAN", "starting_structure": "a calculated one from the Alexandria database"}, "ground_state": {"method": "r²SCAN", "program": "dft", "energy_above_hull_meV_per_atom": 48, "magnetic_order": "antiferromagnetic", "kind_of_order_is_decided_in_this_method": false}, "notes_on_the_results": {"notes": ["In the calculated order, spins are parallel out to 7.57 Å, and opposed in all of the Ni1–Ni1 pairs at 7.66 Å and in none at 7.71 Å. An element's sites are numbered as they come in the structure. The real crystal's pattern can be another.", "It isn't an altermagnet, since a translation takes one spin's atoms to the other's, which makes the two spins' bands the same at every k-point. None of the orders that were searched is one.", "The remaining notes are on the crystal's structure and ground state.", "The magnetic order is undecided, since the lowest states are too close to rank with confidence."]}}